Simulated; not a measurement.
{"formula": "LuNi2B2", "space_group": "C2/c", "property": "Bader charges", "method": {"name": "r²SCAN, with Bader's analysis of the density", "program": "our DFT code", "known_error": "In our tests on over 100 crystals, our DFT code's and VASP's mean charges of an element differed by 0.01 e in the median, and by about 0.3 e at most, in perchlorates, where our DFT code's match a calculation with all the electrons."}, "notes": ["A Bader charge is not an oxidation state: in a salt it's usually smaller, and in an alloy it also counts how the atoms share the space.", "Our own script averages the atoms' charges, and gives any maximum of the density on a bond between two like atoms of a non-metal or metalloid to those atoms.", "Electrons between the atoms, as in an electride, count as an atom's unless the density has a maximum there."], "caution": "The crystal's structure or ground state is in some doubt; see the notes after the results.", "structure": {"cell": {"a": 8.277, "b": 5.127, "c": 6.877, "beta": 127.6}, "sites": [["Lu", "4e", 0, 0.1336, 0.25], ["Ni", "8f", 0.1766, 0.3448, 0.7992], ["B", "8f", 0.1046, 0.4237, 0.0237]], "relaxed_in": "r²SCAN", "starting_structure": "a calculated one, made by putting other elements into a structure from the Materials Project or the Crystallography Open Database and relaxing it with the learned potential PET-OMat"}, "values": {"mean_charges_e": {"Lu": 1.74, "Ni": -0.34, "B": -0.53}, "mean_basin_volumes_Å3": {"Lu": 13.6, "Ni": 12.8, "B": 9.3}}, "ground_state": {"method": "r²SCAN", "program": "our DFT code", "energy_above_hull_meV_per_atom": 0, "magnetic_order": "none"}, "notes_on_the_results": {"notes": ["The remaining notes are on the crystal's structure and ground state.", "Learned potentials relaxed some other structures of this formula and put them higher, and DFT didn't calculate them, so one may still be lower."]}, "run_times": {"this_property": ["Our DFT code, r²SCAN single point with Bader charges (10 atoms, 720 k-points): 40 s on 16 vCPUs (Intel Xeon)."]}}